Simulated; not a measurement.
{"fragment": "CH3OH", "formula": "CH4O", "face": "NbSi₂(10-12)", "about": "Part of a network of reactions for the thermal atomic layer deposition of NbSi2 on itself. The slab was cut from the crystal at rev-vdW-DF2's lattice (a = 4.810, c = 6.607 Å), and is 7.6 Å thick, with its lowest 52% of atoms held and Si outermost. In rev-vdW-DF2 it had the lowest surface energy, by only 1 to 3%, of 24 endings of 6 low-index faces that aren't polar, each in its smallest cell, at chemical potentials midway between those of the film's equilibria with its two neighbouring solids. In rev-vdW-DF2's tests of this slab with Cl, CO and an adatom, a finer k-mesh than the energies' moved an energy of adsorption by up to 0.006 eV (0.5%), a wider cell (where the site was the same) by 0.01 eV (1.0%), and more held layers by 0.03 eV (2.5%), where the percentages are of those energies' mean size.", "method": "Plane-wave PAW DFT. rev-vdW-DF2 made the structures and vibrations, from starts that learned potentials proposed, and r²SCAN+rVV10, optB88-vdW and RPBE are single points on those structures. optB88-vdW is close kin to rev-vdW-DF2, so their agreement shows little, and RPBE has no dispersion, so it binds large fragments too weakly. A star marks what is adsorbed. Each fragment is alone in its cell on a clean face, where a film that grows is crowded and rough. Energies are electronic, with no zero-point energy unless they say so. The slab is Nb27Si60, with its lowest 45 atoms held, in a cell of 1.53 nm² by 25 Å, with a dipole correction. Its k-mesh is 2×2 shifted for structures and 3×3 shifted for energies, which are extrapolated from a Gaussian smearing of 0.2 eV. Each energy had a search for lower electronic states. rev-vdW-DF2's also tested for a magnet, and the other methods have spin only where it found one. Free molecules and solids were relaxed in rev-vdW-DF2 too, in cells and meshes of their own, and each method has one cutoff for them and the slab. Atoms count as bonded within 1.22 times the sum of their covalent radii plus 0.1 Å, and hollows of different stacking aren't told apart. Wavenumbers are with the slab held still, so by the reduced mass the stretch of a bond to one of its atoms is too low, by up to about half where that atom is much the lighter.", "search": "The learned potential PET-MAD relaxed 40 starts, which were made by docking it at random sites. It then tried 16 changes to the lowest. Another learned potential relaxed 96 more starts. DFT relaxed 5 of the proposed structures.", "known_errors": ["Against 9 binding energies of H, O and small molecules on Ru, Rh and Ir, derived from measurements, the mean absolute error was 0.33 eV (29% of the mean size) in rev-vdW-DF2, 0.49 (43%) in r²SCAN+rVV10, 0.33 (29%) in optB88-vdW and 0.29 (25%) in RPBE. In rev-vdW-DF2, all of them were too strong. RPBE's error is mostly that of NH₃ and two alkanes, which it binds too weakly or not at all. In rev-vdW-DF2, 7 differences between them of over 0.2 eV (0.61 on average) were 25% off, and 100% had the right sign. So rev-vdW-DF2 missed our pass mark (0.2 eV and 25%, with differences under 50% off and 85% right in sign). Trends between faces are barely tested. No measured case had a halogen, a precursor or a large ligand, or was on Mo or a compound.", "A random 75 early fragments were searched again, about three times as hard and from another seed. In rev-vdW-DF2 that found a state over 0.1 eV lower (3% of a mean formation energy) in 6 of them, by at most 0.8 eV. The larger ones among them had had about 50 to 65 starts on PET-MAD, where later ones have 112."], "adsorption_energy_eV": {"reaction": "CH3OH(g) → CH3OH*", "rev-vdW-DF2": -0.61, "r²SCAN+rVV10": -0.69, "optB88-vdW": -0.63, "RPBE": -0.07, "range": "0.62 eV, 124% of their mean size (0.08 eV without RPBE)", "signs": "agree"}, "formation_energy_eV": {"reaction": "CH4(g) + H2O(g) → CH3OH* + H2(g)", "rev-vdW-DF2": 0.56, "r²SCAN+rVV10": 0.59, "optB88-vdW": 0.52, "RPBE": 1.21, "range": "0.69 eV, 96% of their mean size (0.07 eV without RPBE)", "signs": "agree"}, "desorption": {"about": "Whole, by detailed balance with an ideal gas, assuming that every collision sticks with no barrier, on 15 sites a nm². It may react sooner. The adsorbate's atoms vibrate harmonically on a rigid slab, with imaginary modes and those under 50 cm⁻¹ raised to that, which understates the entropy of what is loosely bound.", "°C": [200, 300, 400], "rev-vdW-DF2_zero_point_change_on_adsorbing_eV": 0.05, "free_energy_of_adsorption_at_10_Pa_eV": {"rev-vdW-DF2": [0.59, 0.82, 1.05], "r²SCAN+rVV10": [0.51, 0.74, 0.97], "optB88-vdW": [0.57, 0.8, 1.03]}, "log10_rate_constant_per_s": {"rev-vdW-DF2": [10.4, 11.3, 12.0], "r²SCAN+rVV10": [9.6, 10.6, 11.4], "optB88-vdW": [10.2, 11.2, 11.8], "range": [0.8, 0.7, 0.6]}, "unbound_at_this_structure_or_too_weakly_bound_for_a_rate_in": ["RPBE"]}, "in_rev-vdW-DF2": {"bonded": "O to 1 Nb", "bonds_to_the_slab_Å": {"O5–Nb(s)": [2.39]}, "own_bonds_Å": {"C1–H2": 1.1, "C1–H3": 1.1, "C1–H4": 1.1, "C1–O5": 1.45, "O5–H6": 0.98}, "bader_charge_e": -0.03, "bader_charges_e": {"C1": 0.44, "H2": 0.02, "H3": 0.03, "H4": 0.04, "O5": -1.12, "H6": 0.56}, "work_function_eV": {"clean": 4.98, "with_it": 4.4}, "d_band_centre_of_the_bonded_atoms_when_clean_eV": 0.64, "largest_move_of_a_slab_atom_Å": 0.12, "wavenumbers_cm-1": "64 77 102 175 185 248 421 959 1042 1125 1294 1403 1429 1440 2924 3009 3046 3559", "poses_and_their_eV_above_it_on_the_structures_mesh": [["O to 1 Nb", 0.0], ["O to 1 Nb", 0.03], ["O to 1 Si", 0.17]], "structure_Å": "C1 0.00 0.00 2.77; H2 -1.00 -0.45 2.67; H3 0.11 0.49 3.74; H4 0.76 -0.78 2.65; O5 0.24 0.96 1.72; H6 -0.36 1.73 1.83; Nb(s) 0.30 0.55 -0.63"}, "run_times": ["a search for a fragment's poses with the learned potential PET-MAD (93 atoms): 346 s on 16 vCPUs (AMD EPYC).", "relaxations with a learned potential, and not DFT (93 atoms): 26 s on one shared H100.", "rev-vdW-DF2 relaxation of a slab, 6 runs (87 to 93 atoms): 33 to 448 s each on 16 vCPUs (AMD EPYC, Intel Xeon).", "rev-vdW-DF2 single point on a slab, with a search for lower electronic states, 3 runs (87 to 93 atoms): 16 to 220 s each on 16 vCPUs (AMD EPYC).", "r²SCAN+rVV10 single point on a slab, with a search for lower electronic states, 2 runs (87 to 93 atoms): 89 to 398 s each on 16 vCPUs (AMD EPYC, Intel Xeon).", "optB88-vdW single point on a slab, with a search for lower electronic states, 2 runs (87 to 93 atoms): 47 to 48 s each on 16 vCPUs (AMD EPYC).", "RPBE single point on a slab, with a search for lower electronic states, 2 runs (87 to 93 atoms): 24 to 302 s each on 16 vCPUs (AMD EPYC, Intel Xeon).", "rev-vdW-DF2 force constants of an adsorbate by finite differences in the DFT code (93 atoms): 956 s on 16 vCPUs (AMD EPYC)."]}